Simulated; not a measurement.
{"formula": "As2S3", "space_group": "P2_1/c", "property": "sound speeds, the Debye temperature, and rough estimates of the thermal conductivity", "method": {"name": "Christoffel's equation for sound, starting from the crystal as relaxed in r²SCAN+D4", "program": "dft", "run_in": "r²SCAN+D4", "by_quantity": ["Debye temperature, longitudinal speed of sound, transverse speed of sound: r²SCAN+D4, from the elastic constants"], "in_general": "The elastic constants, from strained cells in the ground state's own method, give the speeds and the Debye temperature. Cahill's model gives the conductivity of a glass, and Slack's formula a rough one for the crystal, with no scattering calculated and the anharmonicity guessed from Poisson's ratio. In our test on 51 measured crystals, with r²SCAN's elastic constants, Slack's was typically off by a factor of 2.6, either way. The ground state's own program gives the stresses. Our own scripts fit the elastic constants to them, and apply the published formulas."}, "structure": {"cell": {"a": 4.323, "b": 9.697, "c": 12.187, "beta": 110.29}, "sites": [["As", "4e", 0.096, 0.3076, 0.2338], ["As", "4e", 0.3745, 0.1793, 0.0136], ["S", "4e", 0.0547, 0.7073, 0.1223], ["S", "4e", 0.1663, 0.1047, 0.1517], ["S", "4e", 0.3873, 0.6234, 0.9007]], "relaxed_in": "r²SCAN+D4", "starting_structure": "a measured one from the Crystallography Open Database"}, "values": {"longitudinal_sound_speed_of_a_polycrystal_in_km/s": 3.25, "shear_sound_speed_of_a_polycrystal_in_km/s": 1.93, "Debye_mean_of_the_sound_speeds_in_km/s": 1.94, "highest_sound_speed_in_any_direction_in_km/s": 5.5, "lowest_sound_speed_in_any_direction_in_km/s": 1.06, "acoustic_impedance_of_a_polycrystal_in_MRayl": 11.1, "Debye_temperature_from_the_elastic_constants_in_K": 200, "least_lattice_thermal_conductivity_at_300_K_by_Cahill's_model_in_W/(m_K)": 0.46, "lattice_thermal_conductivity_at_300_K_by_Slack's_formula_in_W/(m_K)": 0.9}, "notes_on_the_results": {"notes": ["Sound, from the elastic constants by the DFT code's r²SCAN+D4: in a polycrystal 3.25 km/s lengthwise and 1.93 in shear, from a bulk modulus of 19.1 GPa, a shear modulus of 12.7 GPa and a density of 3.41 g/cm³. Its acoustic impedance is 11.1 MRayl.", "The three waves' speeds in km/s are 2.81, 2.61 and 1.11 along a; 2.74, 1.87 and 1.06 along b; 5.34, 2.62 and 1.67 along c. Over all directions they range from 1.06 to 5.50.", "Debye temperature: 200 K, from a mean speed of 1.94 km/s, which is over the single crystal's directions and weights the slowest waves most.", "Cahill's model gives 0.46 W/(m K) at 300 K for the conductivity that its lattice would have as a glass, which is roughly the least that it could have.", "Slack's formula gives 0.85 W/(m K) at 300 K, for 20 atoms in the primitive cell and a Grüneisen parameter of 1.40, which is only guessed from Poisson's ratio, 0.23. No scattering of phonons was calculated.", "A scan of these strained cells with the program dftd4 found no sharp step in D4."]}, "run_times": {"this_calculation": ["r²SCAN+D4 relaxation in a fixed cell for the elastic constants, 9 runs (20 atoms, 40 k-points): from 13 s (1 step) to 1.7 min (7 steps) on 16 vCPUs, summing to 8.3 min.", "dftd4, D4 dispersion coefficients under strain (20 atoms): 2 s on 4 vCPUs (Intel Xeon).", "Together these used 2.2 vCPU-hours."]}}